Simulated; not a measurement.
{"formula": "AgBi2SbS6", "space_group": "R3", "property": "Bader charges", "method": {"name": "r²SCAN+rVV10, with Bader's analysis of the density", "program": "our DFT code", "known_error": "In our tests on over 100 crystals, our DFT code's and VASP's mean charges of an element differed by 0.01 e in the median, and by about 0.3 e at most, in perchlorates, where our DFT code's match a calculation with all the electrons."}, "notes": ["A Bader charge is not an oxidation state: in a salt it's usually smaller, and in an alloy it also counts how the atoms share the space.", "Our own script averages the atoms' charges, and gives any maximum of the density on a bond between two like atoms of a non-metal or metalloid to those atoms.", "The values leave out spin–orbit coupling.", "The remaining notes are on the crystal's structure and ground state.", "r²SCAN+rVV10 puts Cu's and Ag's filled d levels too high, so such a compound's gap is typically 0.6 to 1.1 eV too narrow, and can close."], "structure": {"cell": {"a": 6.931, "c": 17.429}, "sites": [["Ag", "3a", 0, 0, 0], ["Bi", "3a", 0, 0, 0.2288], ["Bi", "3a", 0, 0, 0.7499], ["Sb", "3a", 0, 0, 0.4355], ["S", "9b", 0.0057, 0.4038, 0.1815], ["S", "9b", 0.0588, 0.6799, 0.0072]], "relaxed_in": "r²SCAN+rVV10", "starting_structure": "a calculated one from the Alexandria database"}, "values": {"mean_charges_e": {"Ag": 0.44, "Bi": 1.4, "Sb": 1.71, "S": -0.82}, "mean_basin_volumes_Å3": {"Ag": 21.8, "Bi": 23.2, "Sb": 15.4, "S": 26.4}}, "ground_state": {"method": "r²SCAN+rVV10", "program": "our DFT code", "energy_above_hull_meV_per_atom": 69, "magnetic_order": "none"}, "run_times": {"this_property": ["Our DFT code, r²SCAN+rVV10 single point with Bader charges (10 atoms, 162 k-points): 37 s on 4 vCPUs (AMD EPYC)."]}}